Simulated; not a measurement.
{"formula": "Sr3Al2TiO9", "space_group": "P-3m1", "property": "magnetic ground state among collinear orders", "method": {"name": "r²SCAN", "program": "dft", "known_error": "On oxides and halides that come out as metals without a U in our tests, it told rightly whether a magnet has a net moment or is an antiferromagnet in 25 of 44, and gave moments to 32 of 38 that have no magnetic order. Its competing phases and elements may have used one too. Put on one zero, their energies agreed within 0.13 meV per atom in nine of ten, but about one magnetic run in fifty ended in another state."}, "notes": ["The moments are spins alone, and a site's is that within a sphere whose radius is about 0.4 of its atom's shortest bond.", "A label such as O1 counts that element's sites, in the structure's order.", "r²SCAN can give a metal moments that are too large, or that the real one lacks, and can choose the wrong order."], "caution": "Some of these results are doubtful; see the notes after them.", "structure": {"cell": {"a": 5.424, "c": 6.646}, "sites": [["Sr", "1a", 0, 0, 0], ["Sr", "2d", "1/3", "2/3", 0.3325], ["Al", "2d", "1/3", "2/3", 0.8362], ["Ti", "1b", 0, 0, 0.5], ["O", "3e", 0.5, 0, 0], ["O", "6i", 0.1691, 0.8309, 0.6701]], "relaxed_in": "r²SCAN", "starting_structure": "a calculated one from the Alexandria database"}, "values": {"magnetic_order": "ferromagnetic", "kind_of_order_is_decided_in_this_method": false, "net_moment_μB_per_formula_unit": 1.99, "magnetisation_T": 0.14, "site_moments_μB": {"Ti": -0.05, "O1": 0.3, "O2": 0.17}, "spin_polarisation_at_fermi_level_percent": -83, "list_of_orders": [{"order": "parallel spins", "energy_meV_per_magnetic_atom": 0}, {"order": "spins opposed in all of the O1–O1 pairs at 6.65 Å (0.2 μB on only 1/3 of the O)", "energy_meV_per_magnetic_atom": 1.4}, {"order": "parallel spins (0.2 μB on only 1/9 of the O)", "energy_meV_per_magnetic_atom": 3.8}, {"order": "no moments", "energy_meV_per_magnetic_atom": 5.0}]}, "ground_state": {"method": "r²SCAN", "program": "dft", "energy_above_hull_meV_per_atom": 59}, "notes_on_the_results": {"notes": ["By their coarse meshes of k-points, the list's energies can be several meV off.", "The polarisation is averaged over about 0.1 eV, and is negative since it favours the minority spin.", "The magnetic order is undecided, since the lowest states are too close to rank with confidence. One of them has opposed spins and no net moment, and the values are for another.", "This is the lowest state found from 40 collinear starts. The list's distances and energies, per O, are from rougher runs with fewer k-points, on the structure relaxed from parallel spins. With the full k-points, and relaxed only where that promised a gain, the best other state lies 1.6 meV per O higher.", "The ground state's Fermi level lies about 0.7 eV below a gap of about 3.1 eV, with 2 holes between them for every 15 atoms. The majority spin has a gap of 3.83 eV, with the Fermi level within 0.05 eV of its lower edge. The crystal's carriers and moments are those of holes in its anions' p bands. A functional without exact exchange spreads such holes too far, and so can a hybrid on the same symmetric structure. A real crystal would probably trap them, on single anions or in bonds between two, and not be a magnetic metal."]}}